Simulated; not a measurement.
{"property": "core-level binding energies and their shifts (XPS)", "surface": "bare C54-TiSi₂(001)", "species": "C2H6 (ethane), adsorbed whole. 1 of its C is bonded to 1 Ti of the surface.", "structure_from": "r²SCAN+rVV10 in our DFT code relaxed it, after a search with a learned potential. It's the lowest structure found in which the adsorbate stays whole, and its reactions, which may lead lower, weren't searched for. In that functional it lies at -0.43 eV from the clean slab and the free adsorbate.", "series": ["Core levels after adsorption of ethyl compounds, EtX, on bare C54-TiSi₂(001), changing the head group X", "Core levels after adsorption of the C2 hydrocarbons on bare C54-TiSi₂(001), changing the order of the C–C bond", "Core levels after adsorption of C2H6 on bare silicides and aluminides, changing the compound"], "slab": "The slab was cut from the bulk crystal, with 4 atomic layers. The lowest 2 are held at the bulk's places. Here its cell has 32 Ti, 64 Si, 2 C and 6 H in all, on 1.57 nm², which makes 0.64 of the added species per nm². This four-layer slab takes a slight (2×1) distortion, which is calculated and not a measured one. The clean face is metastable, as a rearranged form of a slab of 96 atoms lies about 1.1 eV lower in r²SCAN+rVV10.", "definition": "A binding energy is the energy that takes one electron out of that atom's core shell, with the other electrons relaxed and the nuclei held, as in the main line of an X-ray photoelectron spectrum (XPS). It counts from the Fermi level. For a shift from a gas, the clean face's work function is added. A shift is this line less the other, so that a positive one is a higher binding energy. Its initial-state part is the change in the depth of the shell's Kohn–Sham level without a hole, and its final-state part is the rest, which is negative where the hole is better screened. Satellites, multiplets and vibrations are left out.", "method": "Plane-wave PAW DFT in VASP 6.6.1, in r²SCAN, RPBE and PBEsol, all on that one structure, with a cutoff of 450 eV, real-space projectors, Gaussian smearing of 0.15 eV, a Γ-centred 3×3 mesh, and the Coulomb kernel cut off across the vacuum. The PAW files are Ti_sv, Si_GW, C and H. Each energy is the difference of two self-consistent total energies, with and without the hole (ΔSCF). The hole is spherical and has no spin, and the rest of the core is frozen. The runs have no spin. The electron goes to the Fermi level. Our own classical correction, for a charge and its mirror image with the calculated dipole, takes out the repulsion of the hole's periodic images. Charges are Bader's, from critic2, and count the hole's own. They're only a rough guide to a shift, since a hole makes its atom's basin swell, and the border between two atoms of one element moves easily. So a species' gain of Bader electrons overstates what the hole draws from the slab, most of all where its atom is bonded to the surface. A bond here is a distance within about 0.4 Å of the sum of two covalent radii.", "scale": "The calculation gives only differences, so each functional is made to match one measured line of each element, which no shift depends on: C 1s at 290.84 eV in CH4 gas (as given by Wang and Chong, 2025); Ti 2p3/2 at 453.8 eV from the Fermi level in titanium (as given by the X-Ray Data Booklet); Si 2p3/2 at 107.1 eV in SiH4 gas (our estimate from the 107.3 eV that Ozaki et al., 2016 give for Si 2p, which we take for the doublet's centre).", "known_errors": "Our lab check was on faces of metals, clean and with atoms or small molecules. r²SCAN missed 19 measured shifts of the substrate's own top atoms by 0.07 eV on average, or 20% of their mean size (RPBE by 0.06 eV and PBEsol by 0.06 eV), and by 0.1 at most, and had the right sign in 15 of the 15 of 0.2 eV or more. It missed 34 binding energies by 0.20 eV on average, or 0.05% (RPBE by 0.26 eV and PBEsol by 0.27 eV), and by 0.7 at most. In a change of those from one species or surface to another it missed by 0.29 eV, or 23% of the changes' mean size. That met our own marks. It had no case like this one, with such a species on this sort of substrate, so these values' errors may be larger. The scale of Ti is set in a metallic crystal, and carries over to other materials less well. On such scales r²SCAN's binding energies of gases were off from measurements by -0.1 to +0.1 eV for Sn, -1.2 to -0.3 eV for Ti, -1.1 to -0.3 eV for Cr, +0.3 to +0.4 eV for Fe and +0.2 to +0.9 eV for Co (at most 0.3%), and no other element was tested. A distance between such a line and another element's has that error too, and shifts between like compounds should be surer. On the molecules by which we chose the PAW files, r²SCAN's shifts differed on average from those of all-electron PySCF, whose whole core relaxes, by 0.05 eV for C (1%; 10 molecules; 0.03 eV in the final-state part alone), 0.09 eV for Ti (3%; 3 molecules; 0.10 eV in the final-state part alone) and 0.18 eV for Si (7%; 6 molecules; 0.11 eV in the final-state part alone). In tests on Al, Cu or Ru, a line moved by 0.02 eV on average and 0.07 at most with the holes twice as far apart, at the same coverage (6 holes, in PBEsol); by 0.01 eV on average and 0.02 at most with a finer k-mesh (6 holes, in PBEsol); by 0.04 eV on average and 0.14 at most with a cutoff of 600 eV and exact projectors (6 holes, in r²SCAN). At the top of a tall species the holes' distance moved one by 0.11 eV. No thicker slab of a metal was tested. No shift of a surface species from a free molecule was checked against measurements, and such a one also has the error of the face's vacuum level. The lines are for this coverage, and include the field of the species in the other cells. In three PBEsol tests outside metals, a quarter of the coverage moved a line by 0.14 to 0.37 eV, or 14 to 27% of the species' change to the vacuum level. A line also depends on its structure: bonds 0.02 Å shorter moved one molecule's Hf 4f by 0.22 eV.", "substrate": {"about": "Its own lines are of a hole in a supercell of 108 atoms of the bulk crystal, at the slab's calculated lattice. The scales' crystals have lattices of their own, so even a pure metal's line can differ a little from the one that sets its scale.", "binding_energy_eV": {"Ti 2p3/2": {"r²SCAN": 453.35, "RPBE": 453.39, "PBEsol": 453.36}, "Si 2p3/2": {"r²SCAN": 98.97, "RPBE": 99.08, "PBEsol": 99.16}}, "clean_face's_work_function_eV": {"r²SCAN": 3.76, "RPBE": 3.66, "PBEsol": 3.84}, "work_function_with_the_species_in_r²SCAN_eV": 3.53}, "lines": [{"line": "C 1s", "atom": "C1", "which_is": "C in C2H6, bonded to 3 H and C, and to Ti of the surface", "atoms_like_it_with_itself": 1, "bond_lengths_ang": {"H": [1.09, 1.1, 1.1], "C": [1.52], "surface Ti": [2.74]}, "height_over_the_clean_face's_outermost_heavy_atom_ang": 2.7, "binding_energy_eV": {"r²SCAN": 285.39, "RPBE": 285.34, "PBEsol": 285.29}, "shifts": [{"from": "free C2H6's C bonded to 3 H and C", "eV": {"r²SCAN": -1.58, "RPBE": -1.71, "PBEsol": -1.63}, "initial-state_part_in_r²SCAN_eV": 1.06, "final-state_part_in_r²SCAN_eV": -2.64}], "in_r²SCAN": {"bader_charge_without_and_with_the_hole_e": [0.04, -1.14], "species'_gain_of_bader_electrons_with_the_hole": 0.3, "correction_for_the_hole's_images_already_included_eV": -0.05}}, {"line": "C 1s", "atom": "C2", "which_is": "C in C2H6, bonded to 3 H and C", "atoms_like_it_with_itself": 1, "bond_lengths_ang": {"H": [1.09, 1.09, 1.09], "C": [1.52]}, "height_over_the_clean_face's_outermost_heavy_atom_ang": 3.6, "binding_energy_eV": {"r²SCAN": 285.58, "RPBE": 285.55, "PBEsol": 285.47}, "shifts": [{"from": "free C2H6's C bonded to 3 H and C", "eV": {"r²SCAN": -1.39, "RPBE": -1.5, "PBEsol": -1.44}, "initial-state_part_in_r²SCAN_eV": 0.63, "final-state_part_in_r²SCAN_eV": -2.02}], "in_r²SCAN": {"bader_charge_without_and_with_the_hole_e": [0.0, -1.12], "species'_gain_of_bader_electrons_with_the_hole": 0.29, "correction_for_the_hole's_images_already_included_eV": -0.1}}, {"line": "Ti 2p3/2", "atom": "Ti3", "which_is": "surface Ti bonded to 8 Si, and to C of the species", "atoms_like_it_with_itself": 1, "bond_lengths_ang": {"Si": "2.55 to 2.90", "species C": [2.74]}, "height_over_the_clean_face's_outermost_heavy_atom_ang": 0.0, "binding_energy_eV": {"r²SCAN": 453.89, "RPBE": 453.89, "PBEsol": 453.86}, "shifts": [{"from": "the substrate's own line", "eV": {"r²SCAN": 0.54, "RPBE": 0.49, "PBEsol": 0.5}, "initial-state_part_in_r²SCAN_eV": 0.92, "final-state_part_in_r²SCAN_eV": -0.38}], "in_r²SCAN": {"bader_charge_without_and_with_the_hole_e": [1.25, 0.85], "correction_for_the_hole's_images_already_included_eV": 0.0}}], "agreement_of_the_functionals": {"shifts_whose_sign_they_agree_on": 3, "shifts_whose_sign_they_disagree_on": 0, "their_mean_span": "0.10 eV, or 8% of the shifts' mean size"}, "clean_face's_top_atoms'_binding_energies_in_r²SCAN_eV": ["Ti bonded to 8 Si, 0.1 Å deep: 453.74", "Ti bonded to 10 Si, 2.2 Å deep: 453.35", "Ti bonded to 10 Si, 2.1 Å deep: 453.68"], "structure": {"about": "In Å, with z along the outward normal. The atoms with lines are numbered, and the rest of the species and the slab's nearest atoms follow.", "cell_ang": [[12.547, 0.0, 0.0], [-1.763, 12.492, 0.0], [0.0, 0.0, 21.0]], "atoms": ["C1 0.00 0.00 0.00", "C2 1.21 0.43 0.81", "Ti3 -0.13 -0.01 -2.73", "H 0.24 -0.89 -0.61", "H -0.36 0.84 -0.62", "H -0.85 -0.29 0.62", "H 2.04 0.71 0.16", "H 1.55 -0.37 1.46", "H 0.98 1.29 1.44", "Si 0.29 -1.32 -4.89", "Si -0.65 1.29 -4.93", "Si -0.99 2.45 -2.83", "Si -2.04 -1.95 -2.75", "Si 2.57 -0.71 -2.83", "Si -2.91 0.43 -2.75", "Si 0.73 -2.72 -2.74", "Si 1.54 2.35 -2.82", "Ti 2.05 0.81 -4.86", "Ti -2.44 -0.75 -4.96"]}, "run_times": ["the ground state of a slab in VASP, in PBEsol and then RPBE and then r²SCAN (104 atoms): 3,319 s on 16 vCPUs (AMD EPYC).", "a core hole of a slab in VASP, in PBEsol and then RPBE and then r²SCAN, 3 runs (104 atoms): 2,601 to 4,503 s each on 16 vCPUs (AMD EPYC)."]}